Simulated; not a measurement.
{"formula": "Y2V2O7", "space_group": "Fd-3m", "property": "band gap and magnetic moments under pressure", "method": {"name": "r²SCAN+U (U = 1 eV on V), from cells of slightly less and more volume with the shape and atoms relaxed, at 0 K", "program": "dft", "known_error": "In our tests of r²SCAN on nine mostly stiff crystals without moments, the gap's dE/d ln V was on average 1.0 eV from the measured one and its dE/dP 7 meV per GPa, though a soft crystal's error per GPa can be many times that, and those tests say nothing of a magnet's slopes."}, "notes": ["The remaining notes are on the crystal's structure and ground state.", "r²SCAN+U can choose the wrong magnetic order, or give one to a crystal that really has none.", "A U can give moments to a compound with one d electron that really has none, as it does the metal SrVO₃, and VO₂, whose ions really pair."], "caution": "Some of these results are doubtful; see the notes after them.", "structure": {"origin_choice": 2, "cell": {"a": 10.002}, "sites": [["Y", "16c", 0, 0, 0], ["V", "16d", 0.5, 0.5, 0.5], ["O", "8a", 0.125, 0.125, 0.125], ["O", "48f", 0.4201, 0.125, 0.125]], "relaxed_in": "r²SCAN+U (U = 1 eV on V)", "starting_structure": "a calculated one from the Materials Project"}, "values": {"gap_slope_with_pressure_meV_per_GPa": -1.3, "gap_slope_with_log_volume_eV": 0.27, "least_direct_gap_slope_with_log_volume_eV": -0.2, "log_moment_slope_with_log_volume": 0.49, "hydrostatic_bulk_modulus_GPa": 211}, "ground_state": {"method": "r²SCAN+U", "program": "dft", "energy_above_hull_meV_per_atom": 40, "band_gap_eV": 0.48, "magnetic_order": "ferromagnetic"}, "notes_on_the_results": {"notes": ["With 2% less and more volume (steps of 0.02 in ln V), and the shape and atoms relaxed, in the same magnetic order, the pressure changes by +4.40 and −4.04 GPa, which is a bulk modulus of 211 GPa.", "The r²SCAN+U gap changes by −6 meV when squeezed and by +5 meV when stretched, so dE/d ln V is 0.27 eV and dE/dP is −1.3 meV per GPa.", "The least direct gap changes by +4 meV when squeezed and by −4 meV when stretched, so its dE/d ln V is −0.20 eV and its dE/dP is 1.0 meV per GPa.", "The integral of the spin density's size, which is 0.22 μB per atom, changes by −0.94% when squeezed and by +1.01% when stretched, so d ln m/d ln V is 0.49. The net moment doesn't change.", "A slope of under 1 eV in the volume is within the method's error, so even its sign is unsure.", "The remaining notes are on the crystal's structure and ground state.", "Learned potentials relaxed some other structures of this formula and put them higher, and DFT didn't calculate them, so one may still be lower."]}, "run_times": {"this_property": ["r²SCAN+U relaxation in a fixed cell, 3 runs (22 atoms, 6×6×6 k-mesh, spin-polarised): from 32 s (1 step) to 53 s (3 steps) on 16 vCPUs (AMD EPYC), summing to 2.0 min.", "r²SCAN+U single point with band energies, 3 runs (22 atoms, 6×6×6 k-mesh, bands at 10 k-points, spin-polarised): 16 to 21 s each on 16 vCPUs (AMD EPYC), summing to 56 s.", "Together these used 47 vCPU-minutes."]}}